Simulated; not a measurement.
{"formula": "Am5Ru2O12", "space_group": "C2/m", "property": "electric field gradients and quadrupole couplings", "method": {"name": "r²SCAN", "program": "dft", "known_error": "In our tests on 74 crystals, none a known magnet or with a U, 83 quadrupole couplings lay typically 10% from the measured ones, but small ones can be far off, and in four salts with nearly degenerate d orbitals Fe's Mössbauer splittings were mostly 1.6 to 3 times too large."}, "notes": ["The gradients are for atoms at rest. Vzz is the tensor's principal value of largest size. A coupling is the size of eQVzz/h, for the isotope's tabulated quadrupole moment Q (Stone, IAEA, INDC(NDS)-0833, 2021). A site's number counts its element's sites in the structure's order.", "Spin–orbit coupling is left out, which can move the gradients at and beside Am. In our tests it moved some heavy elements' by next to nothing, and Bi's in Bi₂Se₃ by over half.", "The gradients are those of the magnetic state, whose order, uneven filling of the orbitals or slight distortion can give a site a gradient or an asymmetry that the structure's symmetry forbids. Where it makes a site's atoms differ, the largest is given. An NQR line leaves out the hyperfine field of that order, which would split it.", "The remaining notes are on the crystal's structure and ground state.", "Nearly all the compounds of Am from which the hull is built are copies of like elements' compounds, so a missing competing phase is likelier than usual.", "A partly filled 5f shell has several states in r²SCAN, and a calculation can end in one that is up to 0.1 eV per atom above the lowest, with another gap and another ranking of the magnetic orders. In our tests against measurement, r²SCAN bound trivalent americium too weakly, by about 0.8 eV for each Am atom, and tetravalent by 0.4. So it can make americium divalent where it really isn't.", "The ground state's moments on americium are the spins alone, without the orbital moments that spin–orbit coupling brings. In trivalent americium, the usual kind, the orbital moment cancels the spin, so americium may really have no moment.", "r²SCAN puts the filled 5f levels of americium too high and the empty ones too low, which can close a gap, and then makes its magnetic order unreliable.", "Without a U, r²SCAN can turn an insulating oxide or halide with moments into a metal.", "The magnetic orders were compared without spin–orbit coupling, which is strong on Ru, and can change which is lowest.", "r²SCAN can give a metal moments that are too large, or that the real one lacks, and can choose the wrong order."], "caution": "Some of these results are doubtful; see the notes after them.", "values": {"sites": {"Am1": {"Vzz_1e21_V_per_m2": null}, "Am2": {"Vzz_1e21_V_per_m2": null}, "Am3": {"Vzz_1e21_V_per_m2": null}, "Ru": {"Vzz_1e21_V_per_m2": 3.88, "asymmetry": 0.52, "isotope": "101Ru", "quadrupole_coupling_size_MHz": 43.2, "highest_NQR_line_MHz": 12.4}, "O1": {"Vzz_1e21_V_per_m2": -6.08, "asymmetry": 0.41, "Vzz_axis": "at 90° to its shortest bond (to Ru)", "isotope": "17O", "quadrupole_coupling_size_MHz": 3.76, "highest_NQR_line_MHz": 1.09}, "O2": {"Vzz_1e21_V_per_m2": -5.01, "asymmetry": 0.78, "Vzz_axis": "at 90° to its shortest bond (to Ru)", "isotope": "17O", "quadrupole_coupling_size_MHz": 3.1, "highest_NQR_line_MHz": 0.851}, "O3": {"Vzz_1e21_V_per_m2": 1.86, "asymmetry": 0.62, "Vzz_axis": "towards a neighbouring Am", "isotope": "17O", "quadrupole_coupling_size_MHz": 1.15, "highest_NQR_line_MHz": 0.324}, "O4": {"Vzz_1e21_V_per_m2": 4.91, "asymmetry": 0.2, "Vzz_axis": "towards a neighbouring Ru", "isotope": "17O", "quadrupole_coupling_size_MHz": 3.04, "highest_NQR_line_MHz": 0.905}}}, "structure": {"cell": {"a": 12.651, "b": 5.81, "c": 7.493, "beta": 107.37}, "sites": [["Am", "2a", 0, 0, 0], ["Am", "4i", 0.3101, 0, 0.149], ["Am", "4i", 0.3133, 0, 0.6636], ["Ru", "4h", 0, 0.2352, 0.5], ["O", "4i", -0.0009, 0, 0.6909], ["O", "4i", 0.4995, 0, 0.3191], ["O", "8j", 0.1529, 0.25, 0.074], ["O", "8j", 0.1648, 0.2585, 0.5844]], "relaxed_in": "r²SCAN", "starting_structure": "a guess, made by putting other elements into another crystal's structure, with its cell estimated from like compounds, by learned potentials and a fit to DFT's volumes"}, "ground_state": {"method": "r²SCAN", "program": "dft", "energy_above_hull_meV_per_atom": 17, "magnetic_order": "ferrimagnetic"}, "notes_on_the_results": {"notes": ["In 10²¹ V/m², Vzz comes out as +43.1 (asymmetry 0.07) at Am1, +5.4 (asymmetry 0.65) at Am2 and −13.2 (asymmetry 0.42) at Am3. That isn't given as a value, since the f shell may be partly filled, and this calculation can't be relied on for which of its orbitals are filled.", "By Löwdin's projections, O1's p orbital along the axis of Vzz holds 1.71 electrons, and the two across it 1.57 each on average; O2's p orbital along the axis of Vzz holds 1.69 electrons, and the two across it 1.60 each on average; O4's p orbital along the axis of Vzz holds 1.55 electrons, and the two across it 1.65 each on average. These counts move charge from anions to cations, so they compare only between sites with like neighbours, and to about 0.03 electron. In our tests an imbalance of under 0.2 electron followed the gradient poorly.", "At Ru, a coarser mesh of k-points may change the gradient by up to a quarter, or by 0.04 × 10²¹ V/m² where it is small.", "The remaining notes are on the crystal's structure and ground state.", "Spin–orbit coupling takes the ground state's density of states at the Fermi level from 0.52 to 0.69 per eV per atom. So large a change may come from a sharp peak, and is then unreliable."]}, "run_times": {"this_property": ["r²SCAN single point with electric field gradients, 2 runs (19 atoms, spin-polarised): 2.5 min (384 k-points) and 5.5 min (784 k-points) on 16 vCPUs (Intel Xeon).", "r²SCAN single point (19 atoms, 384 k-points, spin-polarised): 2.6 min on 16 vCPUs (Intel Xeon).", "Together these used 2.8 vCPU-hours."]}}